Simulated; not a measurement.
{"formula": "Ba3ReO5Cl2", "space_group": "Cmcm", "property": "magnetic ordering temperature, exchange couplings and magnons", "method": {"name": "r²SCAN fit to collinear orders' energies, with a classical Monte Carlo", "program": "The DFT code and UppASD 6.0.2", "known_error": "On insulators in our tests, it came within a quarter of the measured ordering temperature for 8 of 17, and was mostly too high."}, "notes": ["These values belong to the calculated collinear order, which may well not be the real one, and another order would have others.", "The couplings are from the energies of collinear orders, with the relaxed crystal held. 14 runs were made, in cells of up to 44 atoms. The k-meshes have 12 to 24 points.", "The model leaves out anisotropy, which can hold a collinear order against a small gain.", "The Curie–Weiss temperature is much rougher than an ordering temperature, and can have the wrong sign where couplings compete.", "A coupling's neighbours are the number of such pairs that an atom of its first site has, on average.", "With the same couplings, quantum spins S would have mean-field and Curie–Weiss temperatures (S + 1)/S times as large as these classical ones.", "The values leave out spin–orbit coupling.", "The remaining notes are on the crystal's structure and ground state.", "The magnetic orders were compared without spin–orbit coupling, which is strong on Re, and can change which is lowest.", "r²SCAN can choose the wrong magnetic order, or give one to a crystal that really has none."], "caution": "Some of these results are doubtful; see the notes after them.", "structure": {"cell": {"a": 5.808, "b": 13.97, "c": 11.478}, "sites": [["Ba", "4c", 0, 0.0986, 0.25], ["Ba", "8f", 0, 0.3477, 0.0422], ["Re", "4c", 0, 0.763, 0.25], ["O", "4c", 0, 0.8854, 0.25], ["O", "16h", 0.2217, 0.2771, 0.6374], ["Cl", "4a", 0, 0, 0], ["Cl", "4c", 0, 0.506, 0.25]], "relaxed_in": "r²SCAN", "starting_structure": "a calculated one from the Open Quantum Materials Database"}, "values": {"neel_temperature_K": null, "mean_field_temperature_K": null, "curie_weiss_temperature_K": -8.7, "model_keeps_the_order": false, "magnon_bandwidth_meV": null, "mean_spins_with_what_they_induce_μB": {"Re": 1.0}, "chief_couplings": [{"pair": "Re–Re", "distance_Å": 5.81, "neighbours": 2, "spins": "opposed", "J_meV": -0.71}, {"pair": "Re–Re", "distance_Å": 6.44, "neighbours": 4, "spins": "half opposed", "J_meV": -0.24}, {"pair": "Re–Re", "distance_Å": 7.56, "neighbours": 4, "spins": "half opposed", "J_meV": 0.03}, {"pair": "Re–Re", "distance_Å": 9.32, "neighbours": 2, "spins": "parallel", "J_meV": 0.0}]}, "ground_state": {"method": "r²SCAN", "program": "dft", "energy_above_hull_meV_per_atom": 0, "magnetic_order": "antiferromagnetic"}, "notes_on_the_results": {"notes": ["They are fitted to E = −Σ J e·e over pairs of unit vectors, so a positive J favours parallel spins. There are 5 couplings, out to 9.3 Å, which take in those of longer bonds. Of the couplings, 1 is too small to tell from none, and taken as none. The fit misses the energies by 0.00 meV per spin, where those energies span 2.0 meV per spin.", "All of one atom's couplings add up to: Re +1.42 meV. In such a sum each counts as positive where it favours this order. In the model, parallel spins lie 1.8 meV per spin above this order, with the structure held.", "Cooled in UppASD, the model ends in a spiral or canted state, 0.05 meV per spin below this order. That gain is 6.1% of the cooled state's energy. In that state the Re–Re pairs at 6.44 Å that are parallel in this order have a mean cosine of −0.19, and the Re–Re pairs at 6.44 Å that are opposed in this order have a mean cosine of −0.19.", "In a classical Monte Carlo (UppASD) the cooled state orders at 1.3 K, against 5.8 K in mean field. Since that state isn't the collinear order that was calculated, neither of its temperatures is given as a value. In one direction its order has next to no stiffness, since its layers or chains are hardly coupled or since couplings cancel, and a lone layer or chain of such spins never quite orders. So the Monte Carlo's figure is only an estimate: the temperature at which the order spreads across the finite sample that was simulated, or across one of its layers. Whether and where the real crystal orders would depend on its anisotropy and on quantum fluctuations, which are left out.", "The remaining notes are on the crystal's structure and ground state.", "Without a U, the gap in r²SCAN of a compound with moments on an open d shell can be several times too narrow."]}, "run_times": {"this_property": ["r²SCAN single point, 12 runs (44 atoms, spin-polarised): from 11 s (12 k-points) to 26 s (16 k-points) on 16 vCPUs, summing to 3.6 min.", "r²SCAN single point, 2 runs (22 atoms, 24 k-points, spin-polarised): 37 to 39 s each on 4 vCPUs (Intel Xeon).", "UppASD, classical Heisenberg Monte Carlo temperature scan with the model's ground state (4 spins and 24 couplings per cell, supercells of some thousands of spins): 30 s on 16 vCPUs (AMD EPYC).", "Together these used 70 vCPU-minutes."]}}